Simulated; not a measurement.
{"formula": "KTlB2Br8", "space_group": "R-3", "property": "refractive index and optical absorption", "method": {"name": "r²SCAN with spin–orbit coupling, by independent particles, with the shift that would give HSE06's gap without the coupling, and without excitons, local fields or phonons", "program": "dft", "known_error": "In our tests it missed 15 measured gaps of compounds of Tl, Pb or Bi by 0.4 eV on average, mostly too low, and eight refractive indices were 4% too high."}, "notes": ["Each transition is smeared by 0.1 eV, which limits how well an onset is placed.", "In our tests on five halides of Tl or Pb, HSE06's gap with the coupling was 0.4 to 1.0 eV narrower than the measured one.", "The remaining notes are on the crystal's structure and ground state.", "Without spin–orbit coupling, the gap in r²SCAN+rVV10 of a halide of Tl or Pb is typically about 10% too narrow.", "With spin–orbit coupling a gap in r²SCAN+rVV10 is usually too narrow, so it needn't be nearer the real one than the gap without."], "structure": {"cell": {"a": 6.601, "c": 28.169}, "sites": [["K", "3a", 0, 0, 0], ["Tl", "3b", 0, 0, 0.5], ["B", "6c", 0, 0, 0.2404], ["Br", "6c", 0, 0, 0.1692], ["Br", "18f", 0.0169, 0.4165, 0.9317]], "relaxed_in": "r²SCAN+rVV10", "starting_structure": "a calculated one from the Alexandria database"}, "values": {"refractive_index_at_long_wavelengths": 1.87, "electronic_permittivity": 3.49, "refractive_index_at_589_nm": 1.91, "birefringence_at_long_wavelengths": 0.005, "birefringence_at_589_nm": 0.007, "abbe_number": 29, "onset_of_direct_absorption_at_1_per_μm_eV": 4.92, "onset_above_band_gap_eV": 0.06, "onset_of_direct_absorption_at_10_per_μm_eV": 5.08, "direct_absorption_at_589_nm_per_μm": 0, "efficiency_of_an_ideal_solar_cell_0.5_μm_thick_by_direct_absorption_percent": 0.0}, "ground_state": {"method": "r²SCAN+rVV10", "program": "dft", "energy_above_hull_meV_per_atom": 6, "magnetic_order": "none"}, "notes_on_the_results": {"notes": ["Every transition is moved up by 0.65 eV, which without the coupling would make the least direct gap 5.62 eV, as in HSE06. The coupling narrows r²SCAN's least direct gap by 0.70 eV, to 4.27 eV, which the shift makes 4.92 eV. It narrows r²SCAN's band gap by 0.72 eV, and the same change turns the 5.58 eV in HSE06 into 4.86 eV.", "The polarisations' onsets lie close together: their spread, from where one reaches 1 per μm to where all do, is 0.08 eV.", "Up to 12 eV, the mean ε₂, smoothed by 0.1 eV, has peaks of 4.7 at 7.6 eV, 4.7 at 10.0 eV and 5.0 at 11.0 eV.", "Without the coupling, by the same functional and shift, absorption would reach 1 per μm at 5.62 eV, which is 0.04 eV above its band gap of 5.58 eV; the index at 589 nm would be 1.90; the Abbe number would be 31.3; a film's efficiency would be 0.0%."]}, "run_times": {"this_property": ["r²SCAN single point, 2 runs (12 atoms): 6 s (32 k-points) and 8 s (108 k-points) on 4 vCPUs (Intel Xeon).", "r²SCAN single point with band energies (12 atoms, 32 k-points, bands at 51 k-points): 9 s on 16 vCPUs (Intel Xeon).", "r²SCAN single point with band energies (12 atoms, 32 k-points, bands at 26 k-points): 24 s on 4 vCPUs (Intel Xeon).", "HSE06 single point with band energies (12 atoms, 25 k-points, bands at 8 k-points): 43 s on 16 vCPUs (Intel Xeon).", "r²SCAN+SOC single point with band energies (12 atoms, 32 k-points, with a search for the band edges over many further k-points): 7 s on 16 vCPUs (Intel Xeon).", "r²SCAN+SOC single point with independent-particle optics (12 atoms, 49 k-points, 1,323-point k-mesh for the optics, 210 bands): 7.3 min on 16 vCPUs (Intel Xeon).", "r²SCAN single point with independent-particle optics (12 atoms, 49 k-points, 1,323-point k-mesh for the optics, 105 bands): 43 s on 16 vCPUs (Intel Xeon).", "r²SCAN single point with independent-particle optics (12 atoms, 49 k-points, 105 bands, k·p interpolation between the k-points): 59 s on 4 vCPUs (Intel Xeon).", "Together these used 2.5 vCPU-hours."]}}